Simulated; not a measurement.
{"formula": "Rb4CrS4", "space_group": "P4_2/nmc", "property": "electric field gradients and quadrupole couplings", "method": {"name": "r²SCAN+rVV10", "program": "dft", "known_error": "In our tests on 74 crystals, none a known magnet or with a U, 83 quadrupole couplings lay typically 10% from the measured ones, but small ones can be far off, and in four salts with nearly degenerate d orbitals Fe's Mössbauer splittings were mostly 1.6 to 3 times too large."}, "notes": ["The gradients are for atoms at rest. Vzz is the tensor's principal value of largest size. A coupling is the size of eQVzz/h, for the isotope's tabulated quadrupole moment Q (Stone, IAEA, INDC(NDS)-0833, 2021).", "The gradients are those of the magnetic state, whose order, uneven filling of the orbitals or slight distortion can give a site a gradient or an asymmetry that the structure's symmetry forbids. Where it makes a site's atoms differ, the largest is given. An NQR line leaves out the hyperfine field of that order, which would split it.", "The remaining notes are on the crystal's structure and ground state.", "Without a U, the gap in r²SCAN+rVV10 of a compound with moments on an open d shell can be several times too narrow.", "r²SCAN+rVV10 can choose the wrong magnetic order, or give one to a crystal that really has none."], "caution": "The crystal's structure or ground state is in some doubt; see the notes after the results.", "structure": {"origin_choice": 2, "cell": {"a": 9.049, "c": 6.933}, "sites": [["Rb", "8g", 0.25, 0.0292, 0.6021], ["Cr", "2a", 0.75, 0.25, 0.75], ["S", "8g", 0.25, 0.5479, 0.0744]], "relaxed_in": "r²SCAN+rVV10", "starting_structure": "a calculated one from the Alexandria database"}, "values": {"sites": {"Rb": {"Vzz_1e21_V_per_m2": 3.31, "asymmetry": 0.55, "Vzz_axis": "at 32° to its shortest bond (to S)", "isotope": "87Rb", "quadrupole_coupling_size_MHz": 10.7, "highest_NQR_line_MHz": 5.61}, "Cr": {"Vzz_1e21_V_per_m2": 1.39, "asymmetry": 0.0, "isotope": "53Cr", "quadrupole_coupling_size_MHz": 5.05, "highest_NQR_line_MHz": 2.53}, "S": {"Vzz_1e21_V_per_m2": 5.34, "asymmetry": 0.28, "isotope": "33S", "quadrupole_coupling_size_MHz": 8.97, "highest_NQR_line_MHz": 4.54}}}, "ground_state": {"method": "r²SCAN+rVV10", "program": "dft", "energy_above_hull_meV_per_atom": 16, "magnetic_order": "ferromagnetic", "kind_of_order_is_decided_in_this_method": false}, "notes_on_the_results": {"notes": ["The remaining notes are on the crystal's structure and ground state.", "The crystal lies 16 meV per atom above another structure of this formula, one built by analogy with a form of Rb₄SnS₄, in space group P-43n.", "The magnetic order is undecided, since the lowest states are too close to rank with confidence.", "The gap depends on the order: in r²SCAN+rVV10 and on the same k-points, another state, with opposed spins and no net moment, has a gap that is 0.16 eV wider."]}, "run_times": {"this_property": ["r²SCAN+rVV10 single point with electric field gradients (18 atoms, 64 k-points, spin-polarised): 16 s on 16 vCPUs (AMD EPYC)."]}}